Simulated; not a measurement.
{"formula": "K3Cu3Th2S7", "space_group": "Cmcm", "property": "an insulator's quasiparticle gap, as photoemission measures it", "method": {"name": "a repeat of G₀W₀, starting from the crystal as relaxed in r²SCAN", "program": "Our DFT code for the ground state", "settings": {"start": "r²SCAN"}, "as_run": ["VASP couldn't repeat G₀W₀ from r²SCAN. VASP has no PAW file for GW of Th."], "the_first_calculation_in_general": "One step of many-body perturbation theory corrects a starting functional's band edges for screened exchange and correlation. Excitons, phonons and spin–orbit coupling, which usually lower absorption edges, are left out. Started from r²SCAN it averaged 0.1 eV above 24 simple solids' measured gaps, and started from HSE06 0.3, scattering by 0.2. From r²SCAN, shallow filled d levels left gaps too narrow, by 1.4 eV in CuCl and 0.5 in ZnO, probably partly because our basis is incomplete. Our DFT code calculates the quasiparticle levels. Our own scripts extrapolate them in plane waves and k-points, interpolate the corrections onto the crystal's denser bands, and for heavy atoms may estimate spin–orbit coupling from its effect in r²SCAN.", "caveats": ["Its structure was published in Pbcn, which lies within 0.1 Å of Cmcm, the group used here."]}, "values": {}, "structure": {"cell": {"a": 4.057, "b": 14.172, "c": 24.698}, "sites": [["K", "4c", 0, 0.0693, 0.25], ["K", "8f", 0, 0.454, 0.5618], ["Cu", "4c", 0, 0.3417, 0.25], ["Cu", "8f", 0, 0.2627, 0.0372], ["Th", "8f", 0, 0.1904, 0.6418], ["S", "4c", 0, 0.7496, 0.25], ["S", "8f", 0, 0.1427, 0.532], ["S", "8f", 0, 0.1819, 0.1196], ["S", "8f", 0, 0.4346, 0.1728]], "relaxed_in": "r²SCAN", "starting_structure": "a calculated one from the Materials Project"}, "notes_on_the_results": {"notes": ["VASP couldn't repeat G₀W₀ from r²SCAN. VASP has no PAW file for GW of Th."]}}